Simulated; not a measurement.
{"formula": "CuS", "space_group": "P6_3/mmc", "property": "vacancy", "of": {"defect": "Cu vacancy", "site": ["Cu", "2c", "1/3", "2/3", 0.25], "charge": 0}, "method": {"name": "r²SCAN supercell, relaxed in a fixed cell", "program": "dft", "known_error": "In 25 pure metals the vacancy's energy was 0.3 eV from the measured one on average and up to 1.1 eV off; no alloy or metallic compound was checked, and of magnetic compounds only two oxides, whose O vacancies were 0.3 and 0.9 eV too high."}, "notes": ["It is in a supercell of 84 atoms that repeats every 10.0 Å.", "In the compound the chemical potential of Cu is at most its element's, and wherever it is lower, the vacancy costs less by as much.", "An element's sites are numbered in the order in which the structure lists them.", "The remaining notes are on the crystal's structure and ground state.", "A real form can lie above another if it is made at high pressure or temperature. DFT can also misrank two forms, as r²SCAN puts rutile above anatase, and hcp Co above bcc."], "caution": "The crystal's structure or ground state is in some doubt; see the notes after the results.", "values": {"formation_energy_with_its_atom_put_in_its_element_eV": 0.78, "the_same_with_no_atom_moved_eV": 0.93, "element_as": "fcc Cu (space group Fm-3m)", "change_of_net_moment_muB": 0.0}, "structure": {"cell": {"a": 3.771, "c": 16.34}, "sites": [["Cu", "2c", "1/3", "2/3", 0.25], ["Cu", "4f", "1/3", "2/3", 0.6071], ["S", "2d", "1/3", "2/3", 0.75], ["S", "4e", 0, 0, 0.0643]], "relaxed_in": "r²SCAN", "starting_structure": "a measured one from the Crystallography Open Database"}, "ground_state": {"method": "r²SCAN", "program": "dft", "energy_above_hull_meV_per_atom": 8, "magnetic_order": "none"}, "notes_on_the_results": {"notes": ["Of the sites that DFT relaxed, the cheapest is Cu1.", "Relaxing moves the nearest atoms: 3 S by 0.12 Å inwards.", "A learned potential (PET-OMat) gave DFT its first guesses. It finds the crystal itself ready to distort, which may be its own error, so it didn't look for other minima, and one may be lower. Also relaxed: Cu2, 0.08 eV higher (its largest move is Cu's 0.10 Å).", "The remaining notes are on the crystal's structure and ground state.", "The crystal lies 8 meV per atom above another structure of this formula, one from our own calculations in space group R-3m."]}, "run_times": {"this_property": ["The learned potential PET-OMat, relaxations of a supercell with a vacancy (83 atoms, 2 defect positions): 1.8 min on 16 vCPUs (AMD EPYC).", "r²SCAN relaxation in a fixed cell, 3 runs (18 k-points): from 67 s (83 atoms, 6 steps) to 2.3 min (83 atoms, 5 steps) on 16 vCPUs, summing to 5.2 min.", "r²SCAN single point, 8 runs (83 atoms): from 37 s (18 k-points) to 6.1 min (144 k-points) on 16 vCPUs, summing to 24 min.", "r²SCAN single point, 2 runs (12 atoms): 14 s (126 k-points) and 59 s (1,008 k-points) on 4 vCPUs (Intel Xeon).", "Together these used 8.3 vCPU-hours.", "Its runs, timed or not, include those on the perfect crystal, but not any shared ones behind its element's energy."]}}